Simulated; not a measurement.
{"formula": "SmBS3", "space_group": "Pna2_1", "property": "electric field gradients and quadrupole couplings", "method": {"name": "r²SCAN", "program": "our DFT code", "known_error": "In our tests on 74 crystals, 83 quadrupole couplings of various elements lay typically 10% from the measured ones, and within 25% four times in five, though small ones can be far off."}, "notes": ["The gradients are for atoms at rest. Vzz is the tensor's principal value of largest size. A coupling is the size of eQVzz/h, for the isotope's tabulated quadrupole moment Q (Stone, IAEA, INDC(NDS)-0833, 2021). A site's number counts its element's sites in the structure's order.", "Any hyperfine field from the 4f moments of Sm is left out.", "The remaining notes are on the crystal's structure and ground state.", "Sm is calculated as trivalent, with its 4f electrons held in the core, so their moment and levels are left out. Its PAW file is pslibrary's, regenerated with an added f projector that was set by agreement with VASP.", "Sm's empty 4f level may really lie below the conduction band, and narrow the gap.", "The gap in r²SCAN is usually too narrow, unless a real 4f level lies inside it."], "values": {"sites": {"Sm": {"Vzz_1e21_V_per_m2": null}, "B": {"Vzz_1e21_V_per_m2": 2.56, "asymmetry": 0.09, "Vzz_axis": "at 86° to its shortest bond (to S)", "isotope": "11B", "quadrupole_coupling_size_MHz": 2.51, "highest_NQR_line_MHz": 1.26}, "S1": {"Vzz_1e21_V_per_m2": -8.65, "asymmetry": 0.75, "isotope": "33S", "quadrupole_coupling_size_MHz": 14.5, "highest_NQR_line_MHz": 7.92}, "S2": {"Vzz_1e21_V_per_m2": 7.47, "asymmetry": 0.7, "isotope": "33S", "quadrupole_coupling_size_MHz": 12.5, "highest_NQR_line_MHz": 6.76}, "S3": {"Vzz_1e21_V_per_m2": 6.83, "asymmetry": 0.41, "isotope": "33S", "quadrupole_coupling_size_MHz": 11.5, "highest_NQR_line_MHz": 5.89}}}, "structure": {"cell": {"a": 7.389, "b": 6.078, "c": 8.854}, "sites": [["Sm", "4a", 0.1177, 0.0619, 0], ["B", "4a", 0.1435, 0.5998, 0.1697], ["S", "4a", 0.0043, 0.3867, 0.5082], ["S", "4a", 0.1741, 0.8318, 0.2976], ["S", "4a", 0.2061, 0.8655, 0.6988]], "relaxed_in": "r²SCAN", "starting_structure": "a measured one from the Crystallography Open Database"}, "ground_state": {"method": "r²SCAN", "program": "our DFT code", "energy_above_hull_meV_per_atom": 0, "magnetic_order_without_4f_moments": "none"}, "notes_on_the_results": {"notes": ["In 10²¹ V/m², Vzz comes out as +8.53 (asymmetry 0.33) at Sm. That isn't given as a value, since the 4f electrons are frozen as a round shell, which leaves out their own gradient.", "Among the atoms of B, Vzz lies along 4 different directions.", "By Löwdin's projections, B's p orbital along the axis of Vzz holds 0.59 electrons, and the two across it 0.84 each on average. These counts move charge from anions to cations, so they compare only between sites with like neighbours, and to about 0.03 electron. In our tests such counts followed large changes of a gradient, but not always those of about 10%."]}, "run_times": {"this_property": ["Our DFT code, r²SCAN single point with electric field gradients (20 atoms, 96 k-points): 28 s on 4 vCPUs (AMD EPYC).", "Our DFT code, r²SCAN single point (20 atoms, 96 k-points): 51 s on 4 vCPUs (AMD EPYC).", "Together these used 5.3 vCPU-minutes."]}}